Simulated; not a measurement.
{"formula": "C6H8MnO4S2", "space_group": "P2_12_12", "property": "effective masses", "method": {"name": "r²SCAN+rVV10 without spin–orbit coupling or phonons, as the bare bands' conductivity masses, averaged over each edge's carriers at 300 K", "program": "The DFT code and BoltzTraP2 26.3.1", "known_error": "We have no test on magnets or on bands as narrow as its electrons' and holes', whose masses depend strongly on the functional, and whose real carriers often hop as small polarons."}, "notes": ["The layers lie in the ab plane.", "A carrier's mass is the harmonic mean over directions.", "The distance to the next band is the least at one k-point, among the states within 0.1 eV of the edge.", "The moments are held in their order, which a real crystal may have lost at 300 K. Another order, even of nearly the same energy, can halve or double a heavy mass.", "Values are capped at 50 mₑ. A heavier mass is only rough, and the interpolation's noise can make it far too light.", "Coordinates of k are in the reciprocal axes of the conventional cell.", "The remaining notes are on the crystal's structure and ground state.", "Without a U, the gap in r²SCAN+rVV10 of a compound with moments on an open d shell can be several times too narrow.", "r²SCAN+rVV10 can choose the wrong magnetic order, or give one to a crystal that really has none."], "caution": "Some of these results are doubtful; see the notes after them.", "structure": {"cell": {"a": 5.537, "b": 9.276, "c": 8.091}, "sites": [["Mn", "2a", 0, 0, 0.0146], ["H", "4c", 0.0141, 0.2916, 0.4046], ["H", "4c", 0.162, 0.6214, 0.2539], ["H", "4c", 0.1774, 0.9315, 0.5487], ["H", "4c", 0.2422, 0.0815, 0.4236], ["C", "4c", 0.0528, 0.7171, 0.2777], ["C", "4c", 0.1338, 0.9832, 0.431], ["C", "4c", 0.16, 0.2887, 0.1579], ["O", "4c", 0.2061, 0.1866, 0.0619], ["O", "4c", 0.2205, 0.9046, 0.834], ["S", "4c", 0.2464, 0.8731, 0.2623]], "relaxed_in": "r²SCAN+rVV10", "starting_structure": "a measured one from the Crystallography Open Database"}, "values": {"electron_mass_mₑ": 7.3, "electron_masses_by_direction_mₑ": {"along c": 3.1, "along b": 17, "along a": 34}, "electron_mass_within_layers_mₑ": 23, "electron_density_of_states_mass_mₑ": 8.9, "effective_density_of_conduction_states_at_300_K_per_cm3": 6.6e+20, "conduction_bottom_at": "near k = (0.32, 0.11, 0)", "distance_to_the_next_conduction_band_of_its_spin_eV": 0.05, "hole_mass_mₑ": 16, "hole_masses_by_direction_mₑ": {"along b": 8.7, "along c": 15, "along a": "over 50"}, "hole_mass_within_layers_mₑ": 17, "hole_density_of_states_mass_mₑ": 12, "effective_density_of_valence_states_at_300_K_per_cm3": 1.1e+21, "valence_top_at": "zone-boundary point k = (0.5, 0.5, 0)", "distance_to_the_next_valence_band_of_its_spin_eV": 0.01}, "ground_state": {"method": "r²SCAN+rVV10", "program": "dft", "energy_above_hull_meV_per_atom": 157, "magnetic_order": "antiferromagnetic"}, "notes_on_the_results": {"notes": ["Holes, whose edge lies at the zone-boundary point k = (0.5, 0.5, 0): 8.72 mₑ along b, 15.3 along c and 180 along a, with a harmonic mean of 16.2. Within the layers the mass runs from 8.72 mₑ along b to 180 along a, with a harmonic mean of 16.6, or 14.9 with the heavier counted as 50. Their density-of-states mass, with all bands and valleys, is 12.5 mₑ. At the edge's own wavevector, the next band of its spin lies 0.19 eV lower. Among the states within 0.1 eV of the edge, that vertical distance falls to about 0.01 eV.", "HSE06 puts the valence top at zone-boundary point k = (0, 0, 0.5), so the holes' masses may differ from these.", "The remaining notes are on the crystal's structure and ground state.", "Its volume ends 5% smaller than in the measured structure from which it began. The calculation leaves out thermal and zero-point expansion."]}, "run_times": {"this_property": ["r²SCAN+rVV10 single point with band energies, 5 runs (42 atoms, 90 k-points, spin-polarised): from 37 s (bands at 1 k-point) to 3.4 min (bands at 320 k-points) on 16 vCPUs, summing to 10 min.", "BoltzTraP2, band interpolation and Boltzmann transport (42 atoms, 12 bands, 287 irreducible k-points): 3 s on 4 vCPUs (AMD EPYC).", "Together these used 2.7 vCPU-hours."]}}